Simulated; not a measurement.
{"formula": "CeAsS", "space_group": "Pnma", "property": "band gap", "method": {"name": "HSE06, without phonons or spin–orbit coupling", "program": "dft", "known_error": "In our tests HSE06 left no gap in two magnets that are measured to have one of about 1 eV or more."}, "notes": ["The calculation keeps the crystal's symmetry, so it could miss a gap that needs orbitals or charges to order, or atoms to pair.", "The remaining notes are on the crystal's structure and ground state.", "r²SCAN leaves the 4f electron of trivalent Ce at the Fermi level, which can make an insulator a metal. A partly filled 4f shell has several states in r²SCAN, and a calculation can end in one that is up to 0.1 eV per atom above the lowest.", "r²SCAN can give a metal moments that are too large, or that the real one lacks, and can choose the wrong order."], "caution": "The crystal's structure or ground state is in some doubt; see the notes after the results.", "structure": {"cell": {"a": 17.456, "b": 3.956, "c": 4.002}, "sites": [["Ce", "4c", 0.146, 0.25, 0.2356], ["As", "4c", 0.0025, 0.25, 0.703], ["S", "4c", 0.3146, 0.25, 0.2351]], "relaxed_in": "r²SCAN", "starting_structure": "a calculated one from the Materials Project"}, "values": {"band_gap_eV": 0.0}, "ground_state": {"method": "r²SCAN", "program": "dft", "energy_above_hull_meV_per_atom": 0, "band_gap_eV": 0.0, "magnetic_order": "antiferromagnetic", "kind_of_order_is_decided_in_this_method": false}, "notes_on_the_results": {"notes": ["The bands touch, cross or nearly do, so any gap is under 0.05 eV.", "The band edges aren't followed once the gap has closed, so how far the bands overlap or have crossed is unknown.", "The remaining notes are on the crystal's structure and ground state.", "The magnetic order is undecided, since the states that were compared may fill their orbitals differently."]}, "run_times": {"this_property": ["HSE06 single point with band energies, 6 runs (24 atoms, 30 k-points, spin-polarised): from 46 min (bands at 9 k-points) to 1.7 h (bands at 15 k-points) on 32 vCPUs (AMD EPYC), summing to 9.0 h.", "PBEsol+U single point (24 atoms, 6 k-points, spin-polarised): 2.1 min on 16 vCPUs (AMD EPYC).", "PBEsol+U single point (24 atoms, 6 k-points, spin-polarised): 47 s on 4 vCPUs (AMD EPYC).", "PBEsol+U search for the lowest filling of the orbitals (24 atoms, 6 k-points, spin-polarised, light settings): 2.5 min on 4 vCPUs (AMD EPYC).", "Together these used 288 vCPU-hours."]}}